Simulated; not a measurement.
{"formula": "Ba3Ag2Zn3", "space_group": "Cmcm", "property": "Bader charges", "method": {"name": "r²SCAN, with Bader's analysis of the density", "program": "our DFT code", "known_error": "In our tests on over 100 crystals, our DFT code's and VASP's mean charges of an element differed by 0.01 e in the median, and by about 0.3 e at most, in perchlorates, where our DFT code's match a calculation with all the electrons."}, "notes": ["Sites are numbered by element in the order of the structure's list, and are given only where an element's atoms differ by 0.05 e or more.", "A Bader charge is not an oxidation state: in a salt it's usually smaller, and in an alloy it also counts how the atoms share the space.", "Our own script averages the atoms' charges, and gives any maximum of the density on a bond between two like atoms of a non-metal or metalloid to those atoms.", "Electrons between the atoms, as in an electride, count as an atom's unless the density has a maximum there."], "structure": {"cell": {"a": 4.724, "b": 12.067, "c": 17.293}, "sites": [["Ba", "4c", 0, 0.0722, 0.25], ["Ba", "8f", 0, 0.3603, 0.0929], ["Ag", "8f", 0, 0.35, 0.6134], ["Zn", "4c", 0, 0.7745, 0.25], ["Zn", "8f", 0, 0.076, 0.0522]], "relaxed_in": "r²SCAN", "starting_structure": "a calculated one from the Alexandria database"}, "values": {"mean_charges_e": {"Ba": 1.16, "Ag": -0.87, "Zn": -0.58}, "charges_of_unlike_sites_e": {"Ba1": 1.1, "Ba2": 1.18, "Zn1": -0.76, "Zn2": -0.48}, "mean_basin_volumes_Å3": {"Ba": 31.5, "Ag": 31.5, "Zn": 29.7}}, "ground_state": {"method": "r²SCAN", "program": "our DFT code", "energy_above_hull_meV_per_atom": 33, "magnetic_order": "none"}, "run_times": {"this_property": ["Our DFT code, r²SCAN single point with Bader charges (16 atoms, 192 k-points): 20 s on 16 vCPUs (AMD EPYC)."]}}